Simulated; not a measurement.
{"formula": "Sr13Al6Si8O", "space_group": "C2/m", "property": "vacancy", "of": {"defect": "Si vacancy", "site": ["Si", "4i", 0.1325, 0, 0.965], "charge": 0}, "method": {"name": "r²SCAN supercell, relaxed in a fixed cell", "program": "dft", "known_error": "In 25 pure metals the vacancy's energy was 0.3 eV from the measured one on average and up to 1.1 eV off; no alloy or metallic compound was checked, and of magnetic compounds only two oxides, whose O vacancies were 0.3 and 0.9 eV too high."}, "notes": ["It is in a supercell of 56 atoms that repeats every 9.7 Å.", "Its cell was run without spin, so no moment was looked for.", "In the compound the chemical potential of Si is at most its element's, and wherever it is lower, the vacancy costs less by as much.", "An element's sites are numbered in the order in which the structure lists them."], "values": {"formation_energy_with_its_atom_put_in_its_element_eV": 1.53, "the_same_with_no_atom_moved_eV": 2.02, "element_as": "Si (space group Fd-3m)", "change_of_net_moment_muB": null}, "structure": {"cell": {"a": 22.861, "b": 4.833, "c": 17.538, "beta": 125.25}, "sites": [["Sr", "2a", 0, 0, 0], ["Sr", "4i", 0.3056, 0, 0.3523], ["Sr", "4i", 0.3061, 0, 0.1089], ["Sr", "4i", 0.3154, 0, 0.609], ["Sr", "4i", 0.3475, 0, 0.8843], ["Sr", "4i", 0.4974, 0, 0.1402], ["Sr", "4i", 0.4984, 0, 0.3797], ["Al", "4i", 0.0658, 0, 0.3092], ["Al", "4i", 0.0692, 0, 0.5523], ["Al", "4i", 0.0726, 0, 0.7948], ["Si", "4i", 0.13, 0, 0.2338], ["Si", "4i", 0.1325, 0, 0.965], ["Si", "4i", 0.1386, 0, 0.4834], ["Si", "4i", 0.1443, 0, 0.7282], ["O", "2b", 0, 0.5, 0]], "relaxed_in": "r²SCAN", "starting_structure": "a calculated one from the Materials Project"}, "ground_state": {"method": "r²SCAN", "program": "dft", "energy_above_hull_meV_per_atom": 5, "magnetic_order": "none"}, "notes_on_the_results": {"notes": ["Of the sites that DFT relaxed, the cheapest is Si2. The energy with no atom moved is rough, since it adds the gain by relaxing as found on the relaxation's coarser k-points.", "Relaxing moves the nearest atom, Al, by 0.11 Å inwards.", "The final run's finer k-points lowered the vacancy's energy by 0.08 eV, which is included. A learned potential (PET-OMat) gave DFT its first guesses, and found no other low minimum by pushing the atoms around this vacancy. From the undistorted crystal, DFT reached the same energy. Also relaxed: Si1, 0.03 eV higher (its largest move is O's 0.33 Å); Si4, 0.54 eV higher (its largest move is Sr's 0.20 Å); Si3, 0.60 eV higher (its largest move is O's 0.16 Å). Part of that comparison is only on the relaxation's coarser k-points."]}, "run_times": {"this_property": ["The learned potential PET-OMat, relaxations of a supercell with a vacancy (55 atoms, 4 defect positions): 36 s on 16 vCPUs (AMD EPYC).", "r²SCAN relaxation in a fixed cell, 7 runs (12 k-points): from 44 s (55 atoms, 5 steps) to 2.2 min (55 atoms, 7 steps) on 16 vCPUs (Intel Xeon), summing to 9.7 min.", "r²SCAN single point, 9 runs: from 21 s (28 atoms, 24 k-points) to 5.1 min (55 atoms, 96 k-points) on 16 vCPUs, summing to 18 min.", "Together these used 7.5 vCPU-hours.", "Its runs, timed or not, include those on the perfect crystal, but not any shared ones behind its element's energy."]}}